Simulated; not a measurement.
{"formula": "BN", "space_group": "P6_3/mmc", "property": "core-level shift in X-ray photoemission", "of": {"line": "N 1s", "reference": "TiN, in space group 225"}, "method": {"name": "r²SCAN without spin–orbit coupling, with a core electron taken out of one atom in a supercell of 96 atoms, and the valence electrons relaxed (ΔSCF). Our own script subtracts the reference crystal's result", "program": "VASP 6.6.1, with our DFT code and pydefect 0.10.1 for a charged supercell's images", "known_error": "In our tests on 31 lines of mostly covalent crystals with a gap and no oxygen or halogen, it missed the measured shifts by 0.3 eV on average, usually too high, and by about 0.9 in diamond, AlN and ZnS, while in ionic oxides most shifts were about 1 eV too high."}, "notes": ["The hole leaves the supercell charged. The screening part includes a correction of +0.45 eV for its periodic images, with the electrons' permittivity of 2.7 to 4.5 that our DFT code gives in r²SCAN.", "Counted from the valence band's top, as the known error's measurements of such crystals are too, a shift tells as much of that top as of the atom's charge. Counted from the Fermi level, as most spectra are, the line would lie higher by up to that top's real distance from the conduction band. The top is r²SCAN's, whose error differs between kinds of state, so a small shift between two crystals with unlike tops may be the functional's.", "A positive shift is a higher binding energy than the reference's. The initial-state part is from the level's depth in the ground state, and the screening part is positive where the hole is screened less well than in the reference. Satellites, vibrations and surfaces are left out.", "The level's depth is from the crystal's own cell, and the screening part from two runs of the supercell with the same settings, with the hole and without. There the hole's atom is a species of its own, and the others may have softer PAW files.", "The reference was calculated at its measured structure.", "The remaining notes are on the crystal's structure and ground state.", "The gap in r²SCAN+rVV10 is typically 20 to 30% too narrow, by our tests."], "values": {"binding_energy_from_the_valence_band_top_eV": 396.37, "binding_energy_shift_eV": -0.8, "initial_state_part_eV": -3.06, "screening_part_eV": 2.26, "counted_from": "the valence band's top", "reference_counted_from": "the Fermi level"}, "structure": {"cell": {"a": 2.501, "c": 6.526}, "sites": [["B", "2c", "1/3", "2/3", 0.25], ["N", "2d", "1/3", "2/3", 0.75]], "relaxed_in": "r²SCAN+rVV10", "starting_structure": "a measured one from the Crystallography Open Database"}, "measured": ["The measured binding energy of the core level of its N atoms is 396.1 eV, for the 1s line, counted from the valence band's top, by x-ray photoemission (quoted by Zhu and Chan, arXiv:2007.03148, 2020)."], "ground_state": {"method": "r²SCAN+rVV10", "program": "our DFT code", "energy_above_hull_meV_per_atom": 0, "magnetic_order": "none"}, "run_times": {"this_property": ["Our DFT code, r²SCAN DFPT permittivity and Born charges with their ground state (4 atoms, 324 k-points, 324-point k-mesh for the density and further k-points of its own for the field's response): 5 s on 4 vCPUs (AMD EPYC).", "pydefect, image-charge correction: 2 s on 4 vCPUs (AMD EPYC).", "Its runs, timed or not, include those on its reference."]}}